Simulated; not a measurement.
{"formula": "Ca2Mg2GeSi", "space_group": "P4mm", "property": "electronic permittivity and Born charges", "method": {"name": "HSE06 perturbation theory, with the ions held, on the structure from r²SCAN", "program": "our DFT code", "known_error": "In our tests of HSE06 on 19 crystals without moments, the electronic permittivity was typically 2% from the measured one, and at worst 35% too low."}, "notes": ["The indices and the reflectance, at normal incidence, hold well below the gap and above the vibrations, and the polarisability is by Clausius and Mossotti's relation. A single permittivity is a mean over directions, and the single index and the reflectance follow from the mean electronic permittivity. The principal indices are listed lowest first, and the birefringence is their spread.", "Tensors have x along a and y in the plane of a and b, and a Born tensor is that of the atom at its site's listed position, with a row for each direction of the field. An element's sites are numbered in the structure's order.", "The structure's stability wasn't tested in HSE06."], "caution": "Some of these results are doubtful; see the notes after them.", "structure": {"cell": {"a": 4.391, "c": 7.295}, "sites": [["Ca", "1a", 0, 0, 0], ["Ca", "1b", 0.5, 0.5, 0.3086], ["Mg", "2c", 0.5, 0, 0.6554], ["Ge", "1a", 0, 0, 0.4214], ["Si", "1b", 0.5, 0.5, 0.8853]], "relaxed_in": "r²SCAN", "starting_structure": "a calculated one from the Open Quantum Materials Database"}, "values": {"electronic_permittivity": 14.5, "refractive_index": 3.8, "principal_refractive_indices": [3.603, 3.902, 3.902], "birefringence": 0.299, "reflectance_below_the_gap": 0.341, "electronic_polarisability_Å3_per_formula_unit": 27.5, "electronic_permittivity_tensor": [[15.2, 0, 0], [0, 15.2, 0], [0, 0, 13.0]], "born_charges_e": [{"site": "Ca1", "mean": 2.52, "tensor": [[2.37, 0, 0], [0, 2.37, 0], [0, 0, 2.81]]}, {"site": "Ca2", "mean": 2.46, "tensor": [[2.33, 0, 0], [0, 2.33, 0], [0, 0, 2.73]]}, {"site": "Mg", "mean": 1.3, "tensor": [[1.57, 0, 0], [0, 1.55, 0], [0, 0, 0.79]]}, {"site": "Ge", "mean": -3.7, "tensor": [[-3.82, 0, 0], [0, -3.82, 0], [0, 0, -3.47]]}, {"site": "Si", "mean": -3.89, "tensor": [[-4.0, 0, 0], [0, -4.0, 0], [0, 0, -3.65]]}]}, "ground_state": {"method": "r²SCAN", "program": "our DFT code", "energy_above_hull_meV_per_atom": 24, "magnetic_order": "none"}, "repeats": [{"of": "the electrons' response", "report": ["Electronic permittivity: no result. In HSE06 the least direct gap is only 0.51 eV, and under 1 eV VASP's response needs more k-points than we give it time for."]}], "notes_on_the_results": {"notes": ["Our DFT code puts the error of ε∞ from its k-points at 0.56, or 3.9% of its mean, which is within the 5% that we allow.", "Where the gap without exact exchange is narrow or closed, as it is here, HSE06's electronic permittivity can be far off.", "The remaining notes are on the crystal's structure and ground state.", "In r²SCAN, a gap as narrow as this crystal's is often half the real one, or less."]}, "run_times": {"this_property": ["Our DFT code, HSE06 single point (6 atoms, 75 k-points): 13 s on 16 vCPUs (AMD EPYC).", "Our DFT code, HSE06 DFPT permittivity and Born charges with their ground state (6 atoms, 75 k-points, 1,152-point non-uniform k-mesh for the field's response in a reduced basis, 18-point k-mesh for the exact exchange in that response): 6.5 min on 32 vCPUs (AMD EPYC).", "Together these used 3.5 vCPU-hours."]}}